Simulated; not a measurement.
{"material": "amorphous Ge₂₀Sb₁₂Se₆₈", "nominal_atomic_percent": {"Ge": 20.0, "Sb": 12.0, "Se": 68.0}, "how_its_cells_were_made": "A learned potential (a NEP) cooled 6 melts of about 100 atoms (starting temperature 1200 K) at 0.7 K/ps, under 0.3 GPa, and another, PET-MAD, annealed them. VASP, in r²SCAN+rVV10 without spin, then relaxed each glass's atoms and volume at 0 K. The melts were cooled under a load, which was chosen to bring six trial glasses near their measured densities. So fast a quench leaves more disorder than a real glass has, and the composition may really crystallise or unmix.", "cell": "Number 2 of 6. One cell's values scatter about the glass's.", "atoms_in_the_cell": {"Ge": 20, "Sb": 12, "Se": 68}, "structure": {"method": "A learned potential's quench, last relaxed in r²SCAN+rVV10 by our DFT code.", "cubic_cell_side_angstrom": 14.597, "positions_angstrom": {"Ge": [[8.31, 4.12, 0.31], [8.76, 11.66, 0.81], [8.63, 2.59, 11.6], [6.25, 8.98, 7.58], [13.41, 2.13, 8.13], [6.64, 9.29, 14.23], [1.96, 3.29, 1.57], [11.65, 7.42, 4.3], [14.21, 8.54, 2.52], [2.95, 4.55, 4.85], [9.65, 0.81, 14.51], [14.41, 4.39, 10.76], [9.57, 9.71, 6.09], [3.88, 6.05, 7.98], [5.41, 2.67, 7.06], [0.73, 10.36, 8.98], [11.96, 10.04, 8.53], [5.38, 4.48, 2.41], [11.45, 1.21, 2.89], [5.24, 11.43, 2.12]], "Sb": [[6.36, 0.5, 9.83], [4.66, 13.37, 5.48], [7.84, 9.32, 10.86], [0.91, 13.36, 6.72], [5.53, 14.41, 13.52], [8.27, 6.22, 3.38], [1.07, 11.28, 1.45], [10.33, 0.6, 9.06], [0.14, 1.14, 3.9], [13.94, 4.72, 14.02], [9.62, 2.69, 5.28], [1.24, 12.49, 12.16]], "Se": [[13.66, 8.82, 9.65], [6.28, 2.39, 11.7], [7.2, 7.48, 9.13], [10.42, 13.31, 0.72], [10.62, 11.45, 9.94], [9.91, 4.91, 1.81], [12.17, 3.09, 4.09], [13.14, 4.43, 8.72], [6.31, 5.44, 0.42], [9.38, 4.45, 12.83], [10.06, 5.94, 5.27], [10.96, 10.44, 12.05], [13.69, 2.77, 12.33], [2.18, 3.98, 10.51], [4.87, 9.26, 1.19], [0.66, 1.37, 1.29], [9.52, 3.04, 9.48], [2.42, 10.18, 12.17], [7.66, 1.84, 0.7], [9.32, 0.65, 3.76], [14.2, 12.33, 14.09], [7.35, 9.1, 5.5], [4.03, 8.27, 7.08], [3.1, 6.12, 10.26], [12.47, 11.38, 6.63], [4.25, 1.56, 8.8], [6.78, 12.75, 7.02], [10.06, 11.96, 6.63], [12.78, 0.67, 9.9], [2.18, 0.25, 11.52], [0.7, 10.54, 6.67], [0.83, 1.74, 7.12], [0.04, 12.49, 9.91], [1.2, 8.72, 0.8], [7.31, 11.49, 13.55], [9.54, 0.44, 12.18], [2.91, 9.91, 9.91], [5.99, 8.15, 12.31], [11.54, 2.0, 0.6], [7.5, 11.85, 2.79], [10.57, 8.28, 7.71], [11.45, 1.28, 6.78], [13.47, 10.78, 2.75], [1.7, 13.6, 4.25], [1.93, 4.81, 14.38], [3.96, 2.42, 5.17], [7.06, 3.96, 4.01], [14.05, 6.38, 12.01], [0.73, 7.73, 4.43], [4.1, 13.09, 0.82], [1.96, 5.3, 6.84], [3.31, 12.89, 7.58], [10.22, 9.81, 0.59], [4.21, 11.07, 4.23], [1.0, 4.2, 3.56], [10.08, 8.27, 11.67], [4.15, 6.16, 3.53], [5.26, 13.18, 11.26], [6.12, 11.13, 8.59], [7.33, 1.4, 6.58], [4.21, 2.5, 1.77], [13.43, 7.56, 5.87], [3.21, 1.17, 13.34], [12.88, 13.99, 3.29], [8.54, 8.16, 0.61], [12.46, 6.99, 2.11], [10.49, 9.45, 3.93], [5.94, 4.93, 7.57]]}}, "density": {"method": "The volume that VASP's r²SCAN+rVV10 gave after the learned potential's quench.", "known_error": "It was about 4% under the measured density in 32 chalcogenide glasses and films.", "g_per_cm3": 4.42}, "thermal_conductivity": {"method": "Calculated by the harmonic theory of Allen and Feldman, in r²SCAN+rVV10 without spin, by our plane-wave PAW DFT code. That relaxed the cell's atoms again at its volume, to 0.003 eV/Å, and found its force constants by perturbation theory, at 300 eV and Γ. They were interpolated to 4×4×4 wavevectors, with the long-ranged forces of the Born charges. A mode's diffusivity sums its couplings to the others by the heat flux, and we gave that sum's delta function a Gaussian's standard deviation of 0.38 meV, which is four spacings of the lower half of the modes. The modes have Bose–Einstein statistics, and the structure is frozen at every temperature. Anharmonicity, the long free paths of sound waves, any electrons' heat and a film's interfaces are left out.", "known_error": "It usually reads low, and it failed its check on changes. For about 35 chalcogenide glasses and films at room temperature, it gave a median of about 0.75 of the measured value, and 0.6 to 1.15 for eight in ten. Most bulk selenides read about 0.7, as did Ge₂Sb₂Te₅, the best-measured film, while one laboratory's films and two Te-rich glasses mostly read high. It followed the changes among bulk Ge–Ga–Se glasses, but among like tellurides it did worse than assuming none. Other temperatures are unchecked, and many such glasses soften or crystallise below 600 K.", "at_300_k_w_per_m_k": 0.14, "along_x_y_and_z_at_300_k_w_per_m_k": [0.143, 0.108, 0.171], "by_temperature_w_per_m_k": {"100 K": 0.126, "150 K": 0.134, "200 K": 0.138, "250 K": 0.139, "300 K": 0.14, "400 K": 0.142, "500 K": 0.142, "600 K": 0.142}}, "dielectric_response": {"method": "Perturbation theory in r²SCAN+rVV10 by our DFT code, on one shifted k-point, with the ions' part from the harmonic modes at Γ. One soft mode can dominate that part in a cell.", "known_error": "These weren't checked against measurements, and defect levels in a quenched cell's gap can inflate them. In 99 chalcogenide cells the electronic constant was a median 6% above that of a method in VASP, and the static one 9%. In this cell, the program warned that the k-points may be too few for this response.", "electronic_dielectric_constant": 7.3, "static_dielectric_constant": 13.7, "mean_born_charges_e": {"Ge": 2.5, "Sb": 2.71, "Se": -1.21}}, "run_times": ["r²SCAN+rVV10 relaxation, perturbation theory with a field and Allen–Feldman sums in our DFT code (100 atoms): 1,071 s on 16 vCPUs (AMD EPYC)."]}